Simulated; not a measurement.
{"formula": "NaCrU2O8", "space_group": "Cmmm", "property": "magnetic ground state among collinear orders", "method": {"name": "r²SCAN+U (U = 1 eV on Cr and 1 eV on uranium)", "program": "dft", "known_error": "On oxides and halides with a U in our tests, it told rightly whether a magnet has a net moment or is an antiferromagnet in 158 of 184, missed measured ordered moments by 0.3 μB on average, and gave an order to 10 of 11 that really have none."}, "notes": ["The moments are spins alone, and a site's is that within a sphere whose radius is about 0.4 of its atom's shortest bond.", "The values with spin–orbit coupling rest on a further run, with no atom moved and the spins started along c. All the others leave it out.", "In our tests on oxides, the gap in r²SCAN with a U missed measured ones by 0.5 eV on average, and was about as often too wide as too narrow.", "With spin–orbit coupling a gap in r²SCAN+U is usually too narrow, so it needn't be nearer the real one than the gap without."], "caution": "Some of these results are doubtful; see the notes after them.", "structure": {"cell": {"a": 6.563, "b": 6.755, "c": 6.951}, "sites": [["Na", "2a", 0, 0, 0], ["Cr", "2d", 0, 0, 0.5], ["U", "4l", 0, 0.5, 0.2518], ["O", "4i", 0, 0.3209, 0], ["O", "4j", 0, 0.2978, 0.5], ["O", "8o", 0.2031, 0, 0.2822]], "relaxed_in": "r²SCAN+U (U = 1 eV on Cr and 1 eV on uranium)", "starting_structure": "a calculated one from the Alexandria database"}, "values": {"magnetic_order": "ferromagnetic", "kind_of_order_is_decided_in_this_method": false, "net_moment_μB_per_formula_unit": 3.0, "magnetisation_T": 0.23, "site_moments_μB": {"Cr": 2.45, "U": 0.04}, "with_spin_orbit": {"sizes_of_spin_moments_μB": {"Cr": 2.45}, "net_spin_moment_μB_per_formula_unit": 3.0}, "without_it_on_the_same_k_points": {"sizes_of_spin_moments_μB": {"Cr": 2.45}, "net_spin_moment_μB_per_formula_unit": 3.0}, "list_of_orders": [{"order": "spins opposed in none of the Cr–Cr pairs at 4.71 Å and all at 6.95 Å", "energy_meV_per_magnetic_atom": 0.0}, {"order": "parallel spins", "energy_meV_per_magnetic_atom": 0}, {"order": "spins opposed in half of the Cr–Cr pairs at 4.71 Å and none at 6.95 Å", "energy_meV_per_magnetic_atom": 0.8}, {"order": "spins opposed in half of the Cr–Cr pairs at 4.71 Å and all at 6.95 Å", "energy_meV_per_magnetic_atom": 0.9}, {"order": "spins opposed in all of the Cr–Cr pairs at 4.71 Å and all at 6.95 Å", "energy_meV_per_magnetic_atom": 2.0}]}, "ground_state": {"method": "r²SCAN+U", "program": "dft", "energy_above_hull_meV_per_atom": 71}, "notes_on_the_results": {"notes": ["By their coarse meshes of k-points, the list's energies can be several meV off.", "The magnetic order is undecided, since the lowest states are too close to rank with confidence. One of them has opposed spins and no net moment, and the values are for another.", "This is the lowest state found from eight collinear starts. The list's distances and energies, per Cr, are from rougher runs with fewer k-points, on the structure relaxed from parallel spins. With the full k-points, and relaxed only where that promised a gain, the best other state lies within 0.1 meV per Cr of it. The gap depends on the order: in r²SCAN+U and on the same k-points, another state, with opposed spins and no net moment, has a gap that is 0.06 eV wider. In the rougher runs, an opposed order at +2.0 meV per Cr has a gap in r²SCAN+U that is 0.28 eV wider than parallel spins'. The list leaves out further states, from +1.4 up."]}}